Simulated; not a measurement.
{"formula": "Cs2TlGdF6", "space_group": "Fm-3m", "property": "refractive index and optical absorption", "method": {"name": "r²SCAN by independent particles, moved to HSE06's gap, without excitons, local fields, phonons or spin–orbit coupling", "program": "dft", "known_error": "We have no test on magnets, and in our tests on 54 other crystals with direct gaps over 1.2 eV, it missed the refractive index measured below the gap by 3% on average."}, "notes": ["In a magnet one shift for all transitions is crude, and those within an ion's own shell, which colour many such crystals, are missing. If p, d or f levels of Tl form a band edge, spin–orbit coupling mixes them, which can brighten a weak or forbidden transition, though not one that parity forbids. r²SCAN misplaces the f levels of Gd, so the transitions from or to them are unreliable.", "Spin–orbit coupling, which is left out, narrows the band gap by an estimated 0.11 eV, and may move the onsets by as much.", "The onsets rest on HSE06's gap, which is too narrow in such halides, and leave out excitons, which lower a real edge and so take back part of that error. In our tests on five, that gap lay from 1.5 eV under the measured edge of absorption to 0.3 above it.", "The remaining notes are on the crystal's structure and ground state.", "Without spin–orbit coupling, the gap in r²SCAN of a halide of Tl or Pb is typically about 10% too narrow.", "With spin–orbit coupling a gap in r²SCAN is usually too narrow, so it needn't be nearer the real one than the gap without.", "r²SCAN can choose the wrong magnetic order, or give one to a crystal that really has none."], "caution": "The crystal's structure or ground state is in some doubt; see the notes after the results.", "values": {"refractive_index_at_long_wavelengths": 1.57, "electronic_permittivity": 2.47, "refractive_index_at_589_nm": 1.59, "abbe_number": 49, "onset_of_direct_absorption_at_1_per_μm_eV": 6.4, "onset_above_band_gap_eV": 0.53, "onset_of_direct_absorption_at_10_per_μm_eV": 6.45, "direct_absorption_at_589_nm_per_μm": 0, "efficiency_of_an_ideal_solar_cell_0.5_μm_thick_by_direct_absorption_percent": 0.0}, "structure": {"cell": {"a": 9.724}, "sites": [["Cs", "8c", 0.25, 0.25, 0.25], ["Tl", "4a", 0, 0, 0], ["Gd", "4b", 0.5, 0.5, 0.5], ["F", "24e", 0.273, 0, 0]], "relaxed_in": "r²SCAN", "starting_structure": "a guess, made by putting other elements into another crystal's structure, and relaxing or resizing it with learned potentials"}, "ground_state": {"method": "r²SCAN", "program": "dft", "energy_above_hull_meV_per_atom": 36, "magnetic_order": "ferromagnetic", "kind_of_order_is_decided_in_this_method": false}, "notes_on_the_results": {"notes": ["Every transition is moved up by 1.07 eV, which makes the least direct gap 6.10 eV, as in HSE06. The band gap in HSE06 is 5.87 eV, and without phonons nothing is absorbed between the two.", "The transition across r²SCAN's least direct gap, at L, is forbidden or nearly so: its Kane energy 2|p|²/m is under 0.01 eV. The first transition at that point whose mean Kane energy is 1 eV or more lies 0.32 eV higher.", "Direct absorption that is under 1 per μm, but can still matter in a thick piece, begins at the least direct gap of 6.10 eV.", "Up to 13 eV, the mean ε₂, smoothed by 0.1 eV, has peaks of 2.1 at 6.6 eV, 2.5 at 7.1 eV, 2.7 at 9.6 eV and 2.1 at 11.3 eV.", "The remaining notes are on the crystal's structure and ground state.", "The magnetic order is undecided, since the lowest states are too close to rank with confidence.", "The gap depends on the order: in r²SCAN and on the same k-points, another state, with opposed spins and no net moment, has a gap that is 0.07 eV wider."]}, "run_times": {"this_property": ["HSE06 single point with band energies (10 atoms, 3×3×3 k-mesh, bands at 4 k-points, spin-polarised): 27 s on 16 vCPUs (Intel Xeon).", "r²SCAN single point with independent-particle optics (10 atoms, 6×6×6 k-mesh, 105 bands, k·p interpolation between the k-points, spin-polarised): 81 s on 4 vCPUs (Intel Xeon).", "r²SCAN single point with independent-particle optics (10 atoms, 6×6×6 k-mesh, 1 k-point for the optics, 37 empty bands, spin-polarised): 64 s on 4 vCPUs (Intel Xeon).", "Together these used 17 vCPU-minutes."]}}